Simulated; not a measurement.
{"formula": "MgCoSn", "space_group": "Pnma", "property": "orbital make-up of the electronic states", "method": {"name": "r²SCAN, with Löwdin's projections of the states", "program": "our DFT code", "known_error": "In our tests on 61 crystals, our DFT code and VASP agreed within 0.05 eV on a centre and 1 point on a share nine times in ten, but another choice of orbitals often changes a share by 10 to 60% of itself, and typically moves a centre by 0.1 eV, or by 0.3 for an early metal's d and 0.7 for a metal's p."}, "notes": ["Our DFT code projects the states on free atoms' orbitals, made orthogonal by Löwdin's method, and our own script averages over energy, so counts and shares are approximate.", "A shell's centre is the mean energy of the middle 80% of its filled states, over all its element's atoms, and its marks are the means around their 10% and 90% points. Its count includes its share of the bonds, so a formally empty shell has one too.", "Energies are from the Fermi level, and states are counted down to −12 eV, or −17 for Sn 5s and Sn 5p. A shell may have gaps between its marks, so its centre is a mean and needn't be a level. Weight in a distant band can pull a mark far out, and the centre too.", "Densities of states are of both spins, and are converged to about 5%, except beside narrow peaks and in dips. Those at the Fermi level are averaged over about 0.1 eV, so beside a steep edge they take in its tail.", "The rest of the states lies in shells that aren't named, such as most elements' outer s, or in no orbital, as between the atoms. Most metals' empty p shells aren't projected on, so their neighbours' counts and shares take in part of that weight.", "These states are calculated without spin–orbit coupling, which would split Sn 5p.", "The remaining notes are on the crystal's structure and ground state.", "r²SCAN puts the magnetic metals Cr, Fe and Co too low in energy beside many of their compounds, so one that has been made can seem unstable, most of all where that element is among its competing phases. r²SCAN puts grey tin, the reference for Sn, about 0.1 eV per atom too far below white tin, the metal (against the real difference in Mehl et al., arXiv:2010.07168). So a metal's formation energy can be about 0.1 eV too high for each Sn atom, as our fit to measured intermetallics also finds, with a wide scatter. That changes its energy above the hull only where elemental Sn is a competing phase.", "r²SCAN can give a metal moments that are too large, or that the real one lacks, and can choose the wrong order."], "caution": "The crystal's structure or ground state is in some doubt; see the notes after the results.", "values": {"filled_shells": {"Co 3d": {"electrons_per_atom": 8.1, "centre_eV": -1.74, "lower_mark_eV": -3.2, "upper_mark_eV": -0.6}, "Sn 5s": {"electrons_per_atom": 1.6, "centre_eV": -7.82, "lower_mark_eV": -9.4, "upper_mark_eV": -3.9}, "Sn 5p": {"electrons_per_atom": 3.5, "centre_eV": -2.99, "lower_mark_eV": -5.2, "upper_mark_eV": -0.8}}, "states_at_the_fermi_level_per_eV_per_atom": 0.28, "mean_states_per_eV_per_atom_in_ranges_from_the_fermi_level": {"−1.5 to 0 eV": 1.0, "−0.3 to 0 eV": 0.45, "0 to 0.3 eV": 0.47, "0 to 1.5 eV": 0.48}, "shares_at_the_fermi_level_percent": {"Co 3d": 61, "Sn 5p": 24, "Sn 5s": 2, "the rest": 12}, "states_at_the_fermi_level_per_eV_per_atom_of_its_element": {"Co 3d": 0.52, "Sn 5s": 0.018, "Sn 5p": 0.21}}, "structure": {"cell": {"a": 8.445, "b": 4.308, "c": 6.147}, "sites": [["Mg", "4c", 0.1127, 0.25, 0.2108], ["Co", "4c", 0.3922, 0.25, 0.9811], ["Sn", "4c", 0.1565, 0.25, 0.7131]], "relaxed_in": "r²SCAN", "starting_structure": "a calculated one from the Open Quantum Materials Database"}, "ground_state": {"method": "r²SCAN", "program": "our DFT code", "energy_above_hull_meV_per_atom": 87, "magnetic_order": "antiferromagnetic"}, "notes_on_the_results": {"notes": ["Within 1.5 eV of the Fermi level the density of states, per eV and atom and averaged over about 0.1 eV, is highest (1.48) at −0.70 eV. Within 1.5 eV of the Fermi level it is lowest (0.28) at −0.05 eV.", "The remaining notes are on the crystal's structure and ground state.", "In its magnetic order, a distortion shifts atoms by up to 0.06 Å, which is averaged out in the structure that is given."]}, "run_times": {"this_property": ["Our DFT code, r²SCAN single point with density of states (24 atoms, 5×5×5 k-mesh, 800-point k-mesh for the density of states, spin-polarised): 3.2 min on 16 vCPUs (AMD EPYC)."]}}